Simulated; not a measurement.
{"property": "binding energies and charge levels of a defect pair", "host": "4H-SiC", "formula": "SiC", "space_group": "P6_3mc", "defect": "P on a site of Si next to a vacancy of C", "symbol": "P_Si–v_C", "method": "The defects' values and the gaps are calculated by DFT, and not measured. The main ones are the hybrid HSE06's, with r²SCAN's beside them where those were obtained. The program is the DFT code, a plane-wave PAW code, at 420 eV, with one mean-value k-point in each supercell. In every functional the cell is held at r²SCAN's lattice, and the host's sites and the distances between them are r²SCAN's. At each charge r²SCAN relaxed many starts in the small cell (sites, bonds made or broken, spins and random moves), and the best of those in the main cell. HSE06 then relaxed the best few at the charges that might be stable, with further starts where a carrier might settle on one atom. In the main cell the lowest states' energies add r²SCAN's change from that k-point to a 2×2×2 mesh. Charged cells have Kumagai and Oba's correction (Phys. Rev. B 89, 195205), by our own code, with the static permittivity. Band edges are the perfect crystal's in the same functional, a hybrid's from a coarse mesh plus r²SCAN's change to a fine one, and they aren't shifted to the measured gap. As a check of the size, r²SCAN's lowest structures were relaxed again in the large cell. There is no spin–orbit coupling, dispersion term or vibrational energy. Each run's spin is collinear and fixed. Open shells with no net spin were tried only on dangling bonds in a covalent crystal, or where some moments had turned over by themselves. Holes on separate anions were mostly tried only with parallel spins, so their net spin is undecided.", "known_error": "Against 60 measured levels of pairs, most of them in Si and none a deep one in an oxide, this method's HSE06 missed by 0.09 eV on average and by at most 0.42, so close levels or spins may be in the wrong order, and 14 of the 60 came out metastable or at or beyond a band's edge. Against 18 measured binding energies HSE06 missed by 0.21 eV on average and by at most 0.74, nearly always binding too strongly. Other functionals' values weren't checked against measurements. Levels in wide-gap oxides and nitrides are probably less sure, since they move with the share of exact exchange. The large cell moved about 95% of r²SCAN's levels and bindings by 0.09 eV or less, though it tends to move a layered host's further. Searching 61 defects again, with three times the random moves, found a lower state in HSE06 for 5 of them, by 0.2 to 0.5 eV, and at 7 of 183 stable charges.", "definitions": "The two parts are nearest neighbours of their kinds of site, and an interstitial lies beside its partner or on an atom beside it. A binding energy is the separate parts' energy less the pair's, so it's positive where they attract. At a fixed charge the parts share it in the cheapest way that their counted states allow, which may leave a hole (h⁺) or an electron (e⁻) to the crystal. At a given Fermi level each has its own stable charge, and electrons come and go at that level. A neutral defect is the lowest of its neutral state and its charged ones with their carriers given to the crystal, at the band's edge or self-trapped. Each charge has the lowest sites, shape and spin that were found for it, so a level may join states on unlike sites. Levels are thermodynamic. Stable charges, structures and unlabelled values are HSE06's. A level at or just beyond an edge is of a localised state, and may lie inside the real gap, above all where HSE06's is too narrow. Another functional's values are for the same charges, from its own valence band, and may lie outside its own gap. They're left out where no such state was obtained in it, or its lowest isn't counted. A state isn't counted if a carrier has over 30% of its weight spread on the far half of the atoms, so shallow, hydrogen-like levels are missing, and such a donor or acceptor shows as charged across the gap. Nor is one in which the host breaks down at an extreme charge, by joining its anions with more holes than the parts bring or by further atoms leaving their sites, though most that have a milder charge's shape do count, as do most pairs with v_O at +2. Such states weren't searched in full. A state's energy is its cell's less the perfect cell's, with its electrons exchanged at the valence band's top and no reservoir for its atoms. Its nearest atoms are in Å from its middle. An atom's moment is the spin in its share of the cell, which can be a neighbour's dangling bond's. A small v is a vacancy.", "notes_with_values_in_HSE06_unless_they_name_another_method": [], "band_gap_eV": {"HSE06": 3.14, "r2SCAN": 2.6}, "binding_energies": {"at_fixed_charge": [{"reaction": "P_Si(+1) + v_C(+2) → P_Si–v_C(+3)", "binding_eV": {"HSE06": -0.94, "r2SCAN": -0.88, "r2SCAN_in_the_large_cell": -0.87}}, {"reaction": "P_Si(+1) + v_C(+1) → P_Si–v_C(+2)", "binding_eV": {"HSE06": 0.13, "r2SCAN": 0.16, "r2SCAN_in_the_large_cell": 0.17}}, {"reaction": "P_Si(+1) + v_C(0) → P_Si–v_C(+1)", "binding_eV": {"HSE06": 0.97, "r2SCAN": 1.01, "r2SCAN_in_the_large_cell": 0.99}}, {"reaction": "P_Si(+1) + v_C(-1) → P_Si–v_C(0)", "binding_eV": {"HSE06": 1.59, "r2SCAN": 1.57, "r2SCAN_in_the_large_cell": 1.6}}, {"reaction": "P_Si(+1) + v_C(-2) → P_Si–v_C(-1)", "binding_eV": {"HSE06": 1.92, "r2SCAN": 1.9, "r2SCAN_in_the_large_cell": 1.87}}], "by_fermi_level_in_HSE06": [{"fermi_level": "the valence band's top", "reaction": "P_Si(+1) + v_C(+2) → P_Si–v_C(+3)", "binding_eV": {"HSE06": -0.94}}, {"fermi_level": "mid-gap", "reaction": "P_Si(+1) + v_C(+2) + 2 e⁻ → P_Si–v_C(+1)", "binding_eV": {"HSE06": 0.7}}, {"fermi_level": "the conduction band's bottom", "reaction": "P_Si(+1) + v_C(-2) → P_Si–v_C(-1)", "binding_eV": {"HSE06": 1.92}}], "between_neutral_defects_in_HSE06": {"binding_eV": {"HSE06": 2.01}, "with_their_carriers_in_the_crystal": ["P_Si(+1)"]}, "further_apart_in_r2SCAN": {"charge": 1, "about": "Some pairings beyond nearest neighbours, on the nearest pair's kinds of site, each relaxed once at its spin, with no search. A negative energy means that it's bound more strongly.", "pairings": [{"sites_apart_Å": 3.61, "energy_above_the_nearest_pair_eV": {"r2SCAN": 1.14}}, {"sites_apart_Å": 3.62, "energy_above_the_nearest_pair_eV": {"r2SCAN": 1.1}}]}}, "stable_charges_in_HSE06": [3, 2, 1, 0, -1], "charge_transition_levels": [{"transition": "(+3/+2)", "above_valence_band_eV": {"HSE06": 0.59, "r2SCAN": 0.16, "r2SCAN_in_the_large_cell": 0.18}, "below_conduction_band_in_HSE06_eV": 2.55}, {"transition": "(+2/+1)", "above_valence_band_eV": {"HSE06": 0.9, "r2SCAN": 0.6, "r2SCAN_in_the_large_cell": 0.6}, "below_conduction_band_in_HSE06_eV": 2.24}, {"transition": "(+1/0)", "above_valence_band_eV": {"HSE06": 2.1, "r2SCAN": 1.67, "r2SCAN_in_the_large_cell": 1.65}, "below_conduction_band_in_HSE06_eV": 1.04}, {"transition": "(0/-1)", "above_valence_band_eV": {"HSE06": 2.4, "r2SCAN": 2.02, "r2SCAN_in_the_large_cell": 2.06}, "below_conduction_band_in_HSE06_eV": 0.74}], "parts_alone": {"P_Si": {"stable_charges_in_HSE06": [1], "charge_transition_levels": []}, "v_C": {"stable_charges_in_HSE06": [2, 1, 0, -1, -2], "charge_transition_levels": [{"transition": "(+2/+1)", "above_valence_band_eV": {"HSE06": 1.66, "r2SCAN": 1.21, "r2SCAN_in_the_large_cell": 1.21}, "below_conduction_band_in_HSE06_eV": 1.48}, {"transition": "(+1/0)", "above_valence_band_eV": {"HSE06": 1.75, "r2SCAN": 1.45, "r2SCAN_in_the_large_cell": 1.42}, "below_conduction_band_in_HSE06_eV": 1.39}, {"transition": "(0/-1)", "above_valence_band_eV": {"HSE06": 2.72, "r2SCAN": 2.23, "r2SCAN_in_the_large_cell": 2.26}, "below_conduction_band_in_HSE06_eV": 0.42}, {"transition": "(-1/-2)", "above_valence_band_eV": {"HSE06": 2.74, "r2SCAN": 2.35, "r2SCAN_in_the_large_cell": 2.34}, "below_conduction_band_in_HSE06_eV": 0.4}]}}, "states": [{"method": "HSE06, with r²SCAN's change to the finer mesh in its energy", "charge": 3, "stable_for_fermi_levels_eV": [0.0, 0.59], "net_spin_μB": 0, "structure": "One P lies on a 4-fold site of Si, with 3 C at 1.82 Å. A 4-fold site of C is empty, 1.90 Å from the P.", "energy_eV": {"HSE06": 132.833}, "of_which_Kumagai_Oba_correction_eV": 1.259, "nearest_atoms": ["P 0.77 0.45 0.32", "C 2.25 -0.42 -0.30", "C 0.76 2.16 -0.31", "C 0.77 0.44 2.15", "Si -0.76 -2.43 0.39", "Si -2.49 0.56 0.39", "Si -0.77 -0.44 -2.56"], "next_state_found": {"method": "HSE06, with r²SCAN's change to the finer mesh in its energy", "higher_by_eV": {"HSE06": 0.08}, "net_spin_μB": 0, "structure": "One P lies on a 4-fold site of Si, with 3 C at 1.82 Å. A 4-fold site of C is empty, 1.89 Å from the P."}}, {"method": "HSE06, with r²SCAN's change to the finer mesh in its energy", "charge": 2, "stable_for_fermi_levels_eV": [0.59, 0.9], "net_spin_μB": 1, "structure": "One P lies on a 4-fold site of Si, with 3 C at 1.81 Å. A 4-fold site of C is empty, 1.98 Å from the P. Its largest moments, in μB, are 0.35 on P.", "energy_eV": {"HSE06": 133.427}, "of_which_Kumagai_Oba_correction_eV": 0.542, "nearest_atoms": ["P 0.00 0.00 -0.99", "C 0.00 1.73 -1.54", "C 1.49 -0.86 -1.54", "C -1.49 -0.86 -1.54", "Si -1.59 0.92 1.69", "Si 1.60 0.92 1.70", "Si 0.00 -1.85 1.69"], "next_state_found": {"method": "HSE06, with r²SCAN's change to the finer mesh in its energy", "higher_by_eV": {"HSE06": 0.04}, "net_spin_μB": 1, "structure": "One P lies on a 4-fold site of Si, with 3 C at 1.82 to 1.83 Å. A 4-fold site of C is empty, 1.99 Å from the P. Its largest moments, in μB, are 0.33 on P."}}, {"method": "HSE06, with r²SCAN's change to the finer mesh in its energy", "charge": 1, "stable_for_fermi_levels_eV": [0.9, 2.1], "net_spin_μB": 0, "structure": "One P lies on a 4-fold site of Si, with 3 C at 1.85 Å. A 4-fold site of C is empty, 1.96 Å from the P.", "energy_eV": {"HSE06": 134.328}, "of_which_Kumagai_Oba_correction_eV": 0.11, "nearest_atoms": ["P 0.00 0.00 -0.98", "C -1.51 -0.87 -1.61", "C 1.51 -0.87 -1.60", "C 0.00 1.74 -1.61", "Si -1.51 -0.87 1.69", "Si 0.00 1.75 1.69", "Si 1.52 -0.88 1.70"], "next_state_found": {"method": "HSE06, with r²SCAN's change to the finer mesh in its energy", "higher_by_eV": {"HSE06": 0.05}, "net_spin_μB": 0, "structure": "One P lies on a 4-fold site of Si, with 3 C at 1.85 Å. A 4-fold site of C is empty, 1.93 Å from the P."}}, {"method": "HSE06, with r²SCAN's change to the finer mesh in its energy", "charge": 0, "stable_for_fermi_levels_eV": [2.1, 2.4], "net_spin_μB": 1, "structure": "One P lies on a 4-fold site of Si, with 3 C at 1.85 to 1.86 Å. A 4-fold site of C is empty, 1.90 Å from the P. Its largest moments, in μB, are 0.38 on Si.", "energy_eV": {"HSE06": 136.433}, "of_which_Kumagai_Oba_correction_eV": 0, "nearest_atoms": ["P 0.00 0.00 -0.95", "Si 1.45 -0.69 1.64", "Si 0.13 1.61 1.64", "C -1.50 0.86 -1.61", "C 0.00 -1.73 -1.61", "C 1.50 0.87 -1.61", "Si -1.55 -0.90 1.63"]}, {"method": "HSE06, with r²SCAN's change to the finer mesh in its energy", "charge": -1, "stable_for_fermi_levels_eV": [2.4, 3.14], "net_spin_μB": 0, "structure": "One P lies on a 4-fold site of Si, with 3 C at 1.86 to 1.87 Å. A 4-fold site of C is empty, 1.90 Å from the P. Of the host's other atoms, these have drawn together: Si–Si from 3.08 to 2.52 Å and Si–Si from 3.08 to 2.54 Å.", "energy_eV": {"HSE06": 138.835}, "of_which_Kumagai_Oba_correction_eV": 0.207, "nearest_atoms": ["P 0.02 0.89 0.33", "Si 1.10 -1.69 0.07", "Si 0.15 -0.98 -2.15", "Si -1.41 -1.87 0.39", "C 1.49 1.83 -0.30", "C -0.03 0.94 2.20", "C -1.50 1.79 -0.29"], "next_state_found": {"method": "HSE06, with r²SCAN's change to the finer mesh in its energy", "higher_by_eV": {"HSE06": 0.03}, "net_spin_μB": 0, "structure": "One P lies on a 4-fold site of Si, with 3 C at 1.85 to 1.87 Å. A 4-fold site of C is empty, 1.87 Å from the P. Of the host's other atoms, these have drawn together: Si–Si from 3.08 to 2.53 Å and Si–Si from 3.08 to 2.53 Å."}}, {"method": "HSE06, with r²SCAN's change to the finer mesh in its energy", "charge": -2, "stable_for_fermi_levels_eV": null, "net_spin_μB": 1, "structure": "One P lies on a 4-fold site of Si, with 3 C at 1.91 to 1.92 Å. A 4-fold site of C is empty, 1.72 Å from the P. Its largest moments, in μB, are 0.21 on Si, 0.12 on P and 0.11 on Si.", "energy_eV": {"HSE06": 142.379}, "of_which_Kumagai_Oba_correction_eV": 0.733}], "search": {"charges_tried": [-3, -2, -1, 0, 1, 2, 3, 4, 5], "r2SCAN_relaxations_in_the_small_cell": 357, "r2SCAN_relaxations_in_the_main_cell": 89, "HSE06_relaxations": 25}, "host_crystal": {"lattice": "relaxed in r²SCAN", "primitive_cell_Å": ["3.0775 0.0000 0.0000", "-1.5388 2.6652 0.0000", "0.0000 0.0000 10.0765"], "atoms_Å": ["Si 0.0000 0.0000 10.0762", "Si 0.0000 0.0000 5.0380", "Si 0.0000 1.7768 2.5194", "Si 1.5388 0.8884 7.5577", "C 0.0000 0.0000 1.8885", "C 0.0000 0.0000 6.9268", "C 0.0000 1.7768 4.4143", "C 1.5388 0.8884 9.4526"], "static_permittivity_in_r2SCAN_xx_yy_zz": [9.7, 9.7, 10.4], "supercells": {"small": {"atoms": 96, "nearest_image_Å": 10.7}, "main": {"atoms": 160, "nearest_image_Å": 12.3, "matrix": [[0, 4, 0], [2, -1, -1], [-5, -2, 0]], "k_point": [0.188, 0.145, 0.25]}, "large": {"atoms": 320, "nearest_image_Å": 15.9}}}, "run_times": ["search of many r²SCAN relaxations, four at a time, in the small cell, 14 runs (95 to 96 atoms): 232 to 952 s each on 16 vCPUs (AMD EPYC).", "r²SCAN relaxation, in the main cell, 92 runs: 26 to 161 s each on 8 vCPUs (AMD EPYC).", "HSE06 band edges, in the primitive cell (8 atoms): 8 s on 32 vCPUs (AMD EPYC).", "r²SCAN band edges, in the primitive cell, 2 runs (8 atoms): 6 to 10 s each on 32 vCPUs (AMD EPYC).", "HSE06 relaxation, in the main cell, 26 runs: 5 to 13 s each on one H100.", "r²SCAN single point, in the main cell on 2×2×2 k-points, 39 runs: 27 to 81 s each on 16 vCPUs (AMD EPYC).", "r²SCAN single point, in the main cell, 17 runs: 15 to 51 s each on 8 vCPUs (AMD EPYC).", "r²SCAN relaxation, in the large cell: 31 s on 32 vCPUs (AMD EPYC).", "r²SCAN relaxation, in the large cell, 5 runs: 4 to 6 s each on one H100."]}